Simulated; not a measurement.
{"formula": "Ni9InGa2", "space_group": "P4/mmm", "property": "plasma frequency and Fermi velocity", "method": {"name": "r²SCAN", "program": "The DFT code and BoltzTraP2 26.3.1", "known_error": "In our tests on 28 metals, its plasma frequencies missed the measured ones by 13% in the median and were mostly too high, most of all in the magnets Fe and FeSn, at 1.7 and 2.6 times the measured."}, "notes": ["BoltzTraP2 interpolated the bands from 156 irreducible k-points. The sums over the Fermi surface are at 300 K, without spin–orbit coupling. The plasma frequency is Drude's, unscreened. All electrons are taken to have one mean free path λ, which isn't calculated. Correlations that make electrons heavier are left out.", "These are the figures of the magnetic order that is given, and can change much with that order.", "The remaining notes are on the crystal's structure and ground state.", "r²SCAN can give a metal moments that are too large, or that the real one lacks, and can choose the wrong order."], "structure": {"cell": {"a": 3.603, "c": 10.728}, "sites": [["Ni", "1a", 0, 0, 0], ["Ni", "2e", 0, 0.5, 0.5], ["Ni", "2g", 0, 0, 0.3388], ["Ni", "4i", 0, 0.5, 0.1792], ["In", "1c", 0.5, 0.5, 0], ["Ga", "2h", 0.5, 0.5, 0.3386]], "relaxed_in": "r²SCAN", "starting_structure": "a calculated one from the Alexandria database"}, "values": {"plasma_frequency_eV": 3.8, "rms_fermi_velocity_1e5_m_per_s": 3.41, "resistivity_times_mean_free_path_1e-16_ohm_m2": 13.6, "lowest_plasma_frequency_eV": 3.43, "highest_plasma_frequency_eV": 3.97, "resistivity_times_mean_free_path_along_best_axis_1e-16_ohm_m2": 12.5, "resistivity_times_mean_free_path_along_worst_axis_1e-16_ohm_m2": 16.4, "spin_polarisation_of_current_percent": 14}, "ground_state": {"method": "r²SCAN", "program": "dft", "energy_above_hull_meV_per_atom": 28, "magnetic_order": "ferromagnetic"}, "notes_on_the_results": {"notes": ["The plasma frequency is 3.97 eV in the ab plane and 3.43 along c, with a root mean square of 3.80.", "The resistivity times λ is 12.5 × 10⁻¹⁶ Ω m² in the ab plane and 16.4 along c, with a harmonic mean of 13.6.", "The mean plasma frequency is 2.87 eV for the majority spin and 2.49 eV for the minority spin, which add in squares. In these sums the two spins have 0.11 and 0.44 states per eV and atom, with root-mean-square velocities of 5.77 and 2.50 × 10⁵ m/s. With one relaxation time, the current's spin polarisation is 14%, in favour of the majority spin."]}, "run_times": {"this_property": ["r²SCAN single point with band energies, 3 runs (12 atoms, 588 k-points, spin-polarised): from 24 s (bands at 320 k-points) to 43 s (bands at 156 k-points) on 16 vCPUs, summing to 92 s.", "BoltzTraP2, band interpolation and Boltzmann transport, 2 runs (12 atoms): 9 s (25 bands, 156 irreducible k-points) and 10 s (23 bands, 60 irreducible k-points) on 4 vCPUs (Intel Xeon).", "Together these used 26 vCPU-minutes."]}}